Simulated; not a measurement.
{"formula": "La5PdSe8", "space_group": "I-4", "property": "Bader charges", "method": {"name": "r²SCAN+rVV10, with Bader's analysis of the density", "program": "our DFT code", "known_error": "In our tests on over 100 crystals, our DFT code's and VASP's mean charges of an element differed by 0.01 e in the median, and by about 0.3 e at most, in perchlorates, where our DFT code's match a calculation with all the electrons."}, "notes": ["Sites are numbered by element in the order of the structure's list, and are given only where an element's atoms differ by 0.05 e or more.", "A Bader charge is not an oxidation state: in a salt it's usually smaller, and in an alloy it also counts how the atoms share the space.", "Our own script averages the atoms' charges, and gives any maximum of the density on a bond between two like atoms of a non-metal or metalloid to those atoms.", "The remaining notes are on the crystal's structure and ground state.", "Without a U, the gap in r²SCAN+rVV10 of a compound with moments on an open d shell can be several times too narrow.", "r²SCAN+rVV10 can choose the wrong magnetic order, or give one to a crystal that really has none."], "structure": {"cell": {"a": 8.901, "c": 9.193}, "sites": [["La", "2a", 0, 0, 0], ["La", "8g", 0.1308, 0.2517, 0.614], ["Pd", "2c", 0, 0.5, 0.25], ["Se", "8g", 0.0602, 0.1955, 0.289], ["Se", "8g", 0.0815, 0.3174, 0.9288]], "relaxed_in": "r²SCAN+rVV10", "starting_structure": "a calculated one from the Alexandria database"}, "values": {"mean_charges_e": {"La": 1.81, "Pd": 0.25, "Se": -1.16}, "charges_of_unlike_sites_e": {"Se1": -1.12, "Se2": -1.2}, "mean_basin_volumes_Å3": {"La": 21.3, "Pd": 21.0, "Se": 29.6}}, "ground_state": {"method": "r²SCAN+rVV10", "program": "our DFT code", "energy_above_hull_meV_per_atom": 88, "magnetic_order": "antiferromagnetic"}, "run_times": {"this_property": ["Our DFT code, r²SCAN+rVV10 single point with Bader charges (28 atoms, 63 k-points, spin-polarised): 3.7 min on 16 vCPUs (Intel Xeon)."]}}